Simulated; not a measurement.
{"formula": "LiCl", "space_group": "Fm-3m", "property": "the electronic and static permittivities, Born charges and optical vibrations at Γ", "method": {"name": "the dielectric response, starting from the crystal as relaxed in PBE0", "program": "our DFT code", "run_in": "PBE0", "as_run": ["Our DFT code calculated the response to a field and the vibrations at Γ by perturbation theory in PBE0, for the relaxed crystal."], "by_quantity": ["birefringence: PBE0, of the electrons alone, at long wavelengths; in size", "refractive index: PBE0, of the electrons alone, at long wavelengths"], "in_general": "Perturbation theory gives the electronic permittivity and, except in most magnets, the Born charges. Where it can't take the ground state's functional, another stands in. Harmonic vibrations give the ions' part. Against measurements, r²SCAN's electronic permittivity was typically 5% off (HSE06's 2%), at worst 31% high or 66% low, and the top frequency 3%. Across 120 crystals, r²SCAN's static permittivity was typically 4% off below 20, and 21% above. Our DFT code gives the electrons' response and force constants. A repeat uses VASP. Our own scripts take slopes where runs give only forces or Berry phases, impose symmetry and sum rules, find the modes, and apply Gonze and Lee's formulas."}, "notes": ["Our DFT code calculated the response to a field and the vibrations at Γ by perturbation theory in PBE0, for the relaxed crystal."], "structure": {"cell": {"a": 5.113}, "sites": [["Li", "4a", 0, 0, 0], ["Cl", "4b", 0.5, 0.5, 0.5]], "relaxed_in": "PBE0", "starting_structure": "a measured one from the Crystallography Open Database"}, "values": {"electronic_permittivity": 2.83, "static_permittivity": 14.2, "refractive_index": 1.681, "birefringence": 0, "lowest_optical_vibration_at_Γ_in_cm⁻¹": 177, "highest_vibration_at_Γ_without_the_longitudinal_shift_in_cm⁻¹": 177, "highest_vibration_at_Γ_with_the_longitudinal_shift_in_cm⁻¹": 397}, "notes_on_the_results": {"notes": ["Electronic permittivity ε∞, with the ions held: 2.83. Well below the gap and above the vibrations, the mean gives a refractive index of 1.681.", "Born charges in e, as means over directions: Li +1.19, Cl −1.19.", "Static permittivity, with the ions free and the cell held: 14.2. The ions' part comes from the vibration at 177 cm⁻¹, whose kinetic energy is 84% Li and 16% Cl.", "Optical vibrations at Γ, without the longitudinal shift, in cm⁻¹: 177* (×3). Those marked * are infrared-active. With the field that a long polar wave brings, the highest frequency in any direction is 397 cm⁻¹."]}, "run_times": {"this_calculation": ["Our DFT code, PBE0 DFPT Γ-point phonons with their ground state (2 atoms, 7×7×7 k-mesh): 13 s on 16 vCPUs (Intel Xeon).", "Our DFT code, PBE0 single point (2 atoms, 4×4×4 k-mesh): 9 s on 16 vCPUs (Intel Xeon).", "Our DFT code, PBE0 DFPT permittivity and Born charges with their ground state, 2 runs (2 atoms): 3 s (4×4×4 k-mesh) and 10 s (7×7×7 k-mesh) on 16 vCPUs (Intel Xeon).", "Together these used 9.3 vCPU-minutes."]}}